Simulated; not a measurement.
{"formula": "SnV3O9", "space_group": "Cc", "property": "electric field gradients and quadrupole couplings", "method": {"name": "r²SCAN+U (U = 1 eV on V)", "program": "dft", "known_error": "In our tests on 74 crystals, none a known magnet or with a U, 83 quadrupole couplings lay typically 10% from the measured ones, but small ones can be far off, and in four salts with nearly degenerate d orbitals Fe's Mössbauer splittings were mostly 1.6 to 3 times too large."}, "notes": ["The gradients are for atoms at rest. Vzz is the tensor's principal value of largest size. A coupling is the size of eQVzz/h, for the isotope's tabulated quadrupole moment Q (Stone, IAEA, INDC(NDS)-0833, 2021). A site's number counts its element's sites in the structure's order.", "Spin–orbit coupling is left out, which can move the gradients at and beside Sn. In our tests it moved some heavy elements' by next to nothing, and Bi's in Bi₂Se₃ by over half.", "The gradients are those of the magnetic state, whose order, uneven filling of the orbitals or slight distortion can give a site a gradient or an asymmetry that the structure's symmetry forbids. Where it makes a site's atoms differ, the largest is given. An NQR line leaves out the hyperfine field of that order, which would split it.", "The remaining notes are on the crystal's structure and ground state.", "r²SCAN+U can choose the wrong magnetic order, or give one to a crystal that really has none.", "A U can give moments to a compound with one d electron that really has none, as it does the metal SrVO₃, and VO₂, whose ions really pair."], "caution": "The crystal's structure or ground state is in some doubt; see the notes after the results.", "structure": {"cell": {"a": 14.309, "b": 7.105, "c": 10.277, "beta": 126.4}, "sites": [["Sn", "4a", 0, 0.2454, 0], ["V", "4a", 0.127, 0.4051, 0.8166], ["V", "4a", 0.2528, 0.0352, 0.7539], ["V", "4a", 0.3676, 0.3997, 0.6778], ["O", "4a", 0.0189, 0.3616, 0.8359], ["O", "4a", 0.0951, 0.4582, 0.1597], ["O", "4a", 0.1479, 0.0941, 0.0941], ["O", "4a", 0.1921, 0.1821, 0.8156], ["O", "4a", 0.25, 0.4954, 0.504], ["O", "4a", 0.3235, 0.1726, 0.6962], ["O", "4a", 0.35, 0.1086, 0.4078], ["O", "4a", 0.4051, 0.4693, 0.3385], ["O", "4a", 0.4786, 0.3739, 0.6631]], "relaxed_in": "r²SCAN+U (U = 1 eV on V)", "starting_structure": "a calculated one from the Alexandria database"}, "values": {"sites": {"Sn": {"Vzz_1e21_V_per_m2": 1.98, "asymmetry": 0.71}, "V1": {"Vzz_1e21_V_per_m2": -4.71, "asymmetry": 0.51, "Vzz_axis": "at 50° to its shortest bond (to O)", "isotope": "51V", "quadrupole_coupling_size_MHz": 5.92, "highest_NQR_line_MHz": 1.24}, "V2": {"Vzz_1e21_V_per_m2": 3.15, "asymmetry": 0.61, "Vzz_axis": "at 68° to its shortest bond (to O)", "isotope": "51V", "quadrupole_coupling_size_MHz": 3.96, "highest_NQR_line_MHz": 0.816}, "V3": {"Vzz_1e21_V_per_m2": 2.34, "asymmetry": 0.4, "Vzz_axis": "at 75° to its shortest bond (to O)", "isotope": "51V", "quadrupole_coupling_size_MHz": 2.94, "highest_NQR_line_MHz": 0.62}, "O1": {"Vzz_1e21_V_per_m2": 5.27, "asymmetry": 0.43, "isotope": "17O", "quadrupole_coupling_size_MHz": 3.26, "highest_NQR_line_MHz": 0.946}, "O2": {"Vzz_1e21_V_per_m2": 5.5, "asymmetry": 0.63, "isotope": "17O", "quadrupole_coupling_size_MHz": 3.4, "highest_NQR_line_MHz": 0.957}, "O3": {"Vzz_1e21_V_per_m2": 6.13, "asymmetry": 0.45, "isotope": "17O", "quadrupole_coupling_size_MHz": 3.79, "highest_NQR_line_MHz": 1.1}, "O4": {"Vzz_1e21_V_per_m2": 4.06, "asymmetry": 0.33, "isotope": "17O", "quadrupole_coupling_size_MHz": 2.51, "highest_NQR_line_MHz": 0.737}, "O5": {"Vzz_1e21_V_per_m2": 3.92, "asymmetry": 0.77, "isotope": "17O", "quadrupole_coupling_size_MHz": 2.43, "highest_NQR_line_MHz": 0.667}, "O6": {"Vzz_1e21_V_per_m2": 4.48, "asymmetry": 0.23, "isotope": "17O", "quadrupole_coupling_size_MHz": 2.77, "highest_NQR_line_MHz": 0.823}, "O7": {"Vzz_1e21_V_per_m2": 6.36, "asymmetry": 0.27, "isotope": "17O", "quadrupole_coupling_size_MHz": 3.94, "highest_NQR_line_MHz": 1.16}, "O8": {"Vzz_1e21_V_per_m2": 5.72, "asymmetry": 0.51, "isotope": "17O", "quadrupole_coupling_size_MHz": 3.54, "highest_NQR_line_MHz": 1.01}, "O9": {"Vzz_1e21_V_per_m2": 5.45, "asymmetry": 0.16, "isotope": "17O", "quadrupole_coupling_size_MHz": 3.38, "highest_NQR_line_MHz": 1.01}}}, "ground_state": {"method": "r²SCAN+U", "program": "dft", "energy_above_hull_meV_per_atom": 38, "magnetic_order": "ferromagnetic", "kind_of_order_is_decided_in_this_method": false}, "notes_on_the_results": {"notes": ["By Löwdin's projections, V1's d orbitals hold 3.21 electrons, and dxy + dx²−y² − (dxz + dyz)/2 − dz² is −0.25, with z along the axis of Vzz; V2's d orbitals hold 3.20 electrons, and dxy + dx²−y² − (dxz + dyz)/2 − dz² is +0.13, with z along the axis of Vzz; V3's d orbitals hold 3.21 electrons, and dxy + dx²−y² − (dxz + dyz)/2 − dz² is +0.05, with z along the axis of Vzz. These counts move charge from anions to cations, so they compare only between sites with like neighbours, and to about 0.03 electron. A positive imbalance makes Vzz more positive, but uneven p orbitals, which aren't counted, often outweigh it.", "The remaining notes are on the crystal's structure and ground state.", "The magnetic order is undecided, since the lowest states are too close to rank with confidence.", "The electrons with a U may settle in several states, and this is the lowest that a search found in this cell."]}, "run_times": {"this_property": ["r²SCAN+U single point with electric field gradients (26 atoms, 108 k-points, spin-polarised): 82 s on 16 vCPUs (AMD EPYC).", "r²SCAN+U single point (26 atoms, 108 k-points, spin-polarised): 91 s on 16 vCPUs (AMD EPYC).", "Together these used 46 vCPU-minutes."]}}